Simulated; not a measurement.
{"formula": "GaSb", "space_group": "F-43m", "property": "the elastic constants, and the bulk, shear and Young's moduli", "method": {"name": "small strains, starting from the crystal as relaxed in vdW-DF3-opt2", "program": "VASP 6.6.1", "run_in": "vdW-DF3-opt2", "as_run": ["VASP strained the relaxed crystal, in vdW-DF3-opt2."], "in_general": "The cell is strained slightly along each independent direction, its atoms are relaxed, and the elastic constants are read from the stresses, in the ground state's own method and magnetic order. The moduli are Hill's means for a dense polycrystal at 0 K. They say how a perfect crystal gives at first, and nothing of when it yields or breaks. Our DFT code, VASP or ABINIT gives the forces and stresses, and our own scripts fit the constants to them. Outside our DFT code they also relax the atoms, and they correct VASP's stress for its cutoff."}, "notes": ["VASP strained the relaxed crystal, in vdW-DF3-opt2."], "structure": {"cell": {"a": 6.168}, "sites": [["Ga", "4a", 0, 0, 0], ["Sb", "4c", 0.25, 0.25, 0.25]], "relaxed_in": "vdW-DF3-opt2", "starting_structure": "a calculated one from the Materials Project"}, "values": {"bulk_modulus_in_GPa": 47, "shear_modulus_in_GPa": 29, "Young's_modulus_in_GPa": 72}, "notes_on_the_results": {"notes": ["Elastic constants in GPa (atoms relaxed under strains of about 2%): C₁₁ = 73.9, C₁₂ = 33.5, C₄₄ = 37.1.", "A polycrystal, by Hill's mean: bulk modulus 47.0 GPa, shear modulus 29.1 GPa, Young's modulus 72.3 GPa, Poisson's ratio 0.24."]}, "run_times": {"this_calculation": ["The learned potential PET-OMat, finite-difference Hessian to precondition DFT's relaxation, 2 runs (2 atoms): 9 to 10 s each on 4 vCPUs (AMD EPYC).", "VASP, vdW-DF3-opt2 relaxation in a fixed cell for the elastic constants, 2 runs (2 atoms, 19×19×19 k-mesh, 3 steps): 3.5 to 6.0 min each on 16 vCPUs (AMD EPYC).", "Together these used 2.6 vCPU-hours."]}}